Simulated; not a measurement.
{"formula": "La2Ni4Si3P", "space_group": "P4mm", "property": "optical response and colour of a metal", "method": {"name": "r²SCAN", "program": "dft", "known_error": "In our tests on 21 metals, its reflectance near 633 nm missed the measured one by 4 percentage points in the median, but by 19 to 28 in copper, TiN and AuAl₂, and in an earlier test by 38 in VN."}, "notes": ["The spectrum is that of independent particles, without local fields or spin–orbit coupling. The free electrons' damping isn't calculated, but taken as 0.1 eV. The transitions between bands are smeared by 0.1 eV, and their lifetimes, which would smooth peaks and dips, are left out.", "A reflectance is a flat surface's at normal incidence, and the colour is that of its mirror reflection in daylight. They and ε are means over polarisations. The film is free-standing and has that mean ε, and the sunlight is AM1.5G. The sphere is far smaller than the wavelength, and a value for a range is a mean over photon energy. The dip is the lowest clear local minimum from 390 to 750 nm, and its place is only rough.", "r²SCAN misplaces the f levels of La, so the transitions from or to them are unreliable.", "The lowest plasmon is taken as the first energy at which ε₁ rises through zero with an ε₂ under 2, or under 5 if that zero is sharp. The strongest peak of energy loss can lie far higher. Over 8 eV ε₁ often grazes zero, so the plasmon can be many eV wide, and another zero could have counted. Its energy hasn't been tested against measurement."], "structure": {"cell": {"a": 4.073, "c": 9.659}, "sites": [["La", "1a", 0, 0, 0], ["La", "1b", 0.5, 0.5, 0.4937], ["Ni", "2c", 0.5, 0, 0.2425], ["Ni", "2c", 0.5, 0, 0.7483], ["Si", "1a", 0, 0, 0.3634], ["Si", "1a", 0, 0, 0.6305], ["Si", "1b", 0.5, 0.5, 0.8598], ["P", "1b", 0.5, 0.5, 0.1289]], "relaxed_in": "r²SCAN", "starting_structure": "a calculated one, made by putting other elements into a structure from the Materials Project or the Crystallography Open Database and relaxing it with the learned potential PET-OMat"}, "values": {"unscreened_plasma_energy_of_free_electrons_eV": 4.21, "least_unscreened_plasma_energy_over_polarisations_eV": 3.86, "polarisation_of_plasmon_and_onset": "along c", "lowest_plasmon_eV": 15.51, "interband_onset_eV": null, "reflectance_percent": {"450 nm": 41, "550 nm": 42, "633 nm": 44, "650 nm": 44}, "permittivity_at_633_nm": {"ε1": 3.5, "ε2": 14}, "dip_in_reflectance": {"wavelength_nm": 720, "reflectance_percent": 41}, "interband_ε2": {"0.5 eV": 51, "0.75 eV": 30, "1 eV": 17, "1.25 eV": 10, "1.5 eV": 10, "2 eV": 14, "3 eV": 11, "5 eV": 10}, "colour_CIELAB": {"L*": 71, "a*": 2, "b*": 2, "C*": 3}, "sunlight_absorbed_by_an_opaque_piece_percent": 48, "daylight_through_a_10_nm_film_percent": 34, "width_of_hyperbolic_range_eV": 0.0, "absorption_of_a_small_sphere_in_water_um2_per_um3": {"400 to 700 nm": 18, "700 to 1350 nm": 9.7}, "mean_interband_ε2_from_800_to_2500_nm": 21}, "ground_state": {"method": "r²SCAN", "program": "dft", "energy_above_hull_meV_per_atom": 67, "magnetic_order": "none"}, "notes_on_the_results": {"notes": ["The free electrons' plasma energy is 4.21 eV (3.9 across c and 4.8 along c). The plasmon is given for light polarised along c, where the crystal conducts best. That polarisation's ε₁ first rises through zero at 1.74 eV, but with an ε₂ of 8.8 that is too damped to count as a plasmon. The lowest zero that is sharp, or has little loss, is the plasmon at 15.51 eV.", "Up to 8 eV, the mean ε₂ of the transitions between bands has local peaks of 14 at 2.0 eV and 11 at 4.8 eV. For light polarised along c, the ε₂ of the transitions between bands is already over 1 at 0.3 eV, the lowest energy that is looked at, so no onset is given. A clear window, in which it stays under 1 just above the plasmon, is looked for only where the plasmon lies under 5 eV.", "At 633 nm, depending on the polarisation, it reflects 46% across c and 40% along c, a contrast of 6 points.", "Between 0.5 and 5 eV, a small sphere of it in water absorbs with its most prominent peak at 1.60 eV, where its cross-section for each volume is 14 μm² per μm³ and ε is −2.8 + 8.4i for the polarisation that absorbs most. By 5 eV that cross-section has risen further, to 40. The sphere's plasmon needs ε₁ near −3.5 and a small ε₂.", "From 5.52 eV to 6.23 eV, ε₁ is negative for one polarisation and positive for another, and that is the widest of several such stretches. But to count as hyperbolic it has to be larger in size than ε₂ in both, and no such range is 0.05 eV wide. Within that stretch it comes nearest at 5.88 eV, where ε is 1.6 + 9.3i across c and −2.6 + 11i along c."]}, "run_times": {"this_property": ["r²SCAN single point with independent-particle optics (10 atoms, 384 k-points, 192-point k-mesh for the optics, 151 bands, k·p interpolation between the k-points): 99 s on 4 vCPUs (AMD EPYC)."]}}